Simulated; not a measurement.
{"formula": "C8H4CuN4NiS4", "space_group": "P4_2/mmc", "property": "lattice thermal conductivity", "of": {"temperature_K": 600}, "method": {"name": "the phonons' Boltzmann equation with three-phonon, four-phonon and isotope scattering but none by electrons or spins, and wave-like tunnelling between branches, on forces from r²SCAN+rVV10", "program": "The DFT code, phono3py 4.13 and FourPhonon 1.3, with our own scripts for the force constants", "known_error": "In our tests near 300 K, some in PBEsol, crystals that were too anharmonic for this method or had imaginary modes came out at 0.3 to 4 times the measured value."}, "notes": ["The forces are those of the ferromagnetic state that was calculated, at 0 K. Heat that the spins carry is left out, and so is their scattering of phonons. That scattering would lower the lattice's part, above all where the spins are disordered. In r²SCAN+rVV10 the crystal has no gap, or one of under 0.1 eV. Heat that electrons carry, which is most of a good metal's, is left out, and so is their scattering of phonons. In our test, InAs, InSb and black phosphorus, whose calculated gaps are under 0.1 eV, came within 13% of their measured conductivities. Cu, TiC and θ-TaN came within 15% of the lattice's part in published calculations that have that scattering, but W was 4 times as high. Al was about 2 to 3.5 times as high as published even without it. TiN, HfN, TaC and NbC, which were checked for their high values, were 4 to 9 times as high as published lattice parts.", "An element's sites are numbered in the order in which the structure lists them.", "The supercells' electrons are smeared by 0.2 eV, which weakens any anomaly that comes from the Fermi surface.", "Wavevectors q are in the reciprocal axes of the conventional cell.", "The remaining notes are on the crystal's structure and ground state.", "Without a U, r²SCAN+rVV10 can turn an insulating salt or complex with moments into a metal.", "r²SCAN+rVV10 can give a metal moments that are too large, or that the real one lacks, and can choose the wrong order."], "caution": "Some of these results are doubtful; see the notes after them.", "values": {"conductivity_W_per_m_K": null}, "structure": {"cell": {"a": 6.797, "c": 16.152}, "sites": [["Cu", "2e", 0, 0, 0.25], ["Ni", "2c", 0, 0.5, 0], ["C", "8o", 0, 0.399, 0.3285], ["C", "8o", 0, 0.395, 0.1853], ["N", "8o", 0, 0.2961, 0.2569], ["H", "8o", 0, 0.3154, 0.3853], ["S", "8o", 0, 0.273, 0.0927]], "relaxed_in": "r²SCAN+rVV10", "starting_structure": "a measured one from the Crystallography Open Database"}, "ground_state": {"method": "r²SCAN+rVV10", "program": "dft", "energy_above_hull_meV_per_atom": 255, "magnetic_order": "ferromagnetic", "kind_of_order_is_decided_in_this_method": false}, "notes_on_the_results": {"notes": ["The conductivity isn't settled, since the calculation gives its phonons a mean width of 10.4% of their frequencies, which is too wide for the method, whose limit is 8%. That width may be the method's error, since the crystal has stiff bonds, with phonons up to 3223 cm⁻¹, and where such bonds swing, as in a molecular ion, this method can overstate four-phonon scattering. Without four-phonon scattering, whose calculated rates are unsure once they are so high, the mean width would be 3.2%. The fitted force constants give no imaginary phonon.", "The solution itself came to 1.11 W/(m K), as a mean over directions. That and the figures below may be far off, and count as no values. In our tests, crystals that were too anharmonic mostly came out at 0.4 to 0.9 times their measured conductivities, but CuI at 4 times. The force constants were fitted to the forces in 32 randomly displaced supercells, without the long-range forces of Born charges, which need a gap.", "By direction, the solution came to 0.83 W/(m K) in the plane of a and b, and 1.67 along c.", "The heat capacity is 1.79 MJ/(m³ K). In displacements as large as classical thermal motion's, the cubic forces are 17% of the harmonic ones. The strongest bonds set that figure, which says little of a loosely held atom. Over all the modes, most of which carry little heat, the phonons' widths are on average 10.4% of their frequencies, and would be 3.2% without four-phonon scattering. Four-phonon collisions make 28% of the scattering of those that carry the heat.", "Half of the heat is carried by phonons below 57 cm⁻¹, and nine tenths below 224, in a spectrum that reaches 3223 and whose widest gap runs from 1567 to 3211. Half is carried by free paths of over 3.0 nm, in modes that hold 2.0% of the heat capacity. Half is carried by phonons that are faster than 2.1 km/s, and half by those that live longer than 1.1 ps. These medians follow whichever modes still carry the heat, so more scattering can raise them. Those figures are of the mean over directions. In the worst one, half of the heat is carried by modes that hold 1.7% of the heat capacity, and the carriers' velocities have a median component that way of 1.6 km/s, and their lifetimes a median of 0.69 ps. In the best, those are 0.25%, 2.1 km/s and 4.6 ps.", "By frequency, in steps of 50 cm⁻¹ from zero, the shares of the heat are 48, 22, 6, 10, 8 and 3%, with 4% above 300. By branch, counted from the lowest at each wavevector, the first 6 carry 12, 9, 13, 6, 8 and 6%, and the other 126 together 45%.", "These are the 8 modes with the largest shares of the heat on this mesh of 75 wavevectors, each with its number of equivalent wavevectors, its frequency, speed and lifetime, and their joint share: branch 3 at q = (1/5, 0, 1/3), ×8, 26 cm⁻¹, 2.6 km/s, 5.8 ps, 10.7%; branch 5 at q = (0, 0, 1/3), ×2, 26 cm⁻¹, 3.6 km/s, 7.9 ps, 5.3%; branch 1 at q = (1/5, 1/5, 1/3), ×8, 27 cm⁻¹, 2.2 km/s, 4.4 ps, 4.8%; branch 6 at q = (2/5, 1/5, 0), ×8, 62 cm⁻¹, 4.3 km/s, 1.1 ps, 3.9%; branch 1 at q = (1/5, 0, 1/3), ×8, 12 cm⁻¹, 1.3 km/s, 7.6 ps, 3.6%; branch 8 at q = (2/5, 1/5, 1/3), ×16, 67 cm⁻¹, 3.9 km/s, 0.56 ps, 3.1%; branch 7 at q = (1/5, 0, 1/3), ×8, 62 cm⁻¹, 4.6 km/s, 0.79 ps, 3.1%; branch 2 at q = (1/5, 0, 0), ×4, 13 cm⁻¹, 1.5 km/s, 5.9 ps, 2.2%. The modes nearest Γ also stand for the longer waves that the mesh misses, so their shares, and those of the lowest frequencies, depend on the mesh. The four-phonon rates are sampled at random, so the lifetime and share of a mode that is scattered mostly that way can be far off.", "It would be 29% higher without four-phonon scattering, the same with one isotope of each element, and 1% lower by relaxation times, which treat every collision as resisting the flow. Tunnelling between modes gives 66% of it, or 0.73 W/(m K), which is left out of the shares of the heat above. Our own correction for the longest sound waves, which phono3py's mesh samples poorly, gives 4% of the conductivity. In grains of 100 nm, whose walls scatter every phonon, it is 1.09 W/(m K), or 98% as much. That includes 0.74 W/(m K) of tunnelling, which was calculated again with the walls' scattering added to the modes' widths. Of the heat in those grains, tunnelling aside, half is carried below 62 cm⁻¹ and nine tenths below 227, and the lowest three branches carry 33%. With tunnelling, the conductivity within such a grain is 0.83 W/(m K) along a, 0.83 along b and 1.62 along c. Tunnelling isn't calculated again for the mean values without four-phonon scattering and with one isotope of each element, but is held at 0.73 W/(m K).", "By the fitted force constants, the lowest optical mode at Γ is 29 cm⁻¹, moving the atoms mostly perpendicular to c, with 31% of its kinetic energy on C (17% on C1 and 13% on C2), 28% on S, 21% on Cu and 19% on N; and the lowest mode of the waves that double the cell, at Z, is 15 cm⁻¹, moving the atoms mostly perpendicular to c, with 29% of its kinetic energy on S, 27% on C (15% on C1 and 12% on C2), 17% on Cu and 16% on N. Under 40 cm⁻¹ the fit can be off by tens of cm⁻¹, and can hide a weak instability. A mode can be low because its atoms are heavy, so these shares needn't show which atom is held most loosely.", "At 600 K its phonons are strongly damped. Heat then also shifts their frequencies, which is left out, and can change the value by a third or more. The widths and the four-phonon share may be too high, and the conductivity too low, since the crystal has stiff bonds, with phonons up to 3223 cm⁻¹, and where such bonds swing, as in a molecular ion, this method can overstate four-phonon scattering. Hydrogen's zero-point motion is large, and its effect on the force constants is left out. In our test, r²SCAN gave LiH 1.5 times its measured conductivity, and NaH 3 times a pressed pellet's.", "In its harmonic spectrum, by frozen waves, a mode at Γ or on the zone's boundary is too soft, beside the calculation's noise, to be sure of its frequency or that it's real.", "The remaining notes are on the crystal's structure and ground state.", "The magnetic order is undecided, since the lowest states are too close to rank with confidence.", "The ground state's Fermi level lies about 0.3 eV below a gap of about 0.7 eV, with 2 holes between them for every 44 atoms."]}, "run_times": {"this_property": ["Drawing of randomly displaced supercells: 3 s on 4 vCPUs (AMD EPYC).", "r²SCAN+rVV10 single point, 36 runs (spin-polarised): from 2.0 min (132 atoms, 12 k-points) to 10 min (220 atoms, 12 k-points) on 16 vCPUs, summing to 2.9 h.", "phono3py and FourPhonon, phonon Boltzmann transport with three-phonon scattering and randomly sampled four-phonon processes, after a fit of force constants to given forces (44 atoms, 75 three-phonon q-points): 4.2 min on 16 vCPUs (AMD EPYC).", "Together these used 47 vCPU-hours."]}}